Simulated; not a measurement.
{"formula": "KTlCdF4", "space_group": "I4mm", "property": "Bader charges", "method": {"name": "r²SCAN, with Bader's analysis of the density", "program": "our DFT code", "known_error": "In our tests on over 100 crystals, our DFT code's and VASP's mean charges of an element differed by 0.01 e in the median, and by about 0.3 e at most, in perchlorates, where our DFT code's match a calculation with all the electrons."}, "notes": ["A Bader charge is not an oxidation state: in a salt it's usually smaller, and in an alloy it also counts how the atoms share the space.", "Our own script averages the atoms' charges, and gives any maximum of the density on a bond between two like atoms of a non-metal or metalloid to those atoms.", "The values leave out spin–orbit coupling.", "The remaining notes are on the crystal's structure and ground state.", "Without spin–orbit coupling, the gap in r²SCAN of a halide of Tl or Pb is typically about 10% too narrow.", "With spin–orbit coupling a gap in r²SCAN is usually too narrow, so it needn't be nearer the real one than the gap without."], "values": {"mean_charges_e": {"K": 0.9, "Tl": 0.86, "Cd": 1.48, "F": -0.81}, "mean_basin_volumes_Å3": {"K": 20.4, "Tl": 30.2, "Cd": 13.4, "F": 16.0}}, "structure": {"cell": {"a": 4.374, "c": 13.468}, "sites": [["K", "2a", 0, 0, 0], ["Tl", "2a", 0, 0, 0.2929], ["Cd", "2a", 0, 0, 0.6429], ["F", "2a", 0, 0, 0.4759], ["F", "2a", 0, 0, 0.8072], ["F", "4b", 0, 0.5, 0.1308]], "relaxed_in": "r²SCAN", "starting_structure": "a calculated one from the Alexandria database"}, "ground_state": {"method": "r²SCAN", "program": "our DFT code", "energy_above_hull_meV_per_atom": 30, "magnetic_order": "none"}, "run_times": {"this_property": ["Our DFT code, r²SCAN single point with Bader charges (7 atoms, 288 k-points): 13 s on 4 vCPUs (Intel Xeon)."]}}